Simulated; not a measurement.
{"formula": "SrBi2Nb2O9", "space_group": "Cmc2_1", "property": "the optical frequencies, with the atoms that move in each", "method": {"name": "lattice dynamics at Γ, starting from the crystal as relaxed in optB86b-vdW", "program": "VASP 6.6.1", "run_in": "optB86b-vdW", "as_run": ["VASP calculated the vibrations at Γ from displacements in optB86b-vdW, for the relaxed crystal."], "in_general": "The harmonic frequencies at the zone centre of the primitive cell are calculated in the ground state's own method and magnetic order, for a metal or an insulator. They leave out the longitudinal shift, anharmonicity and the rest of the zone, so they can't show that a crystal is stable. Against 15 or more crystals' measurements, r²SCAN's and HSE06's highest frequency was typically 2 or 3% off, more if soft. Our DFT code gives the force constants, or VASP the forces on displaced atoms, from which our own scripts take them. The scripts impose the crystal's symmetry and the acoustic sum rule, and find the modes."}, "notes": ["VASP calculated the vibrations at Γ from displacements in optB86b-vdW, for the relaxed crystal."], "structure": {"cell": {"a": 24.88, "b": 5.566, "c": 5.568}, "sites": [["Sr", "4a", 0, 0.2484, 0], ["Bi", "8b", 0.1995, 0.2217, 0.0551], ["Nb", "8b", 0.0843, 0.2512, 0.4922], ["O", "4a", 0, 0.2995, 0.4626], ["O", "8b", 0.068, 0.0234, 0.7412], ["O", "8b", 0.0862, 0.4666, 0.1887], ["O", "8b", 0.1581, 0.1829, 0.4638], ["O", "8b", 0.2484, 0.4885, 0.2753]], "relaxed_in": "optB86b-vdW", "starting_structure": "a calculated one from the Materials Project"}, "values": {"lowest_optical_vibration_at_Γ_in_cm⁻¹": 37, "highest_vibration_at_Γ_without_the_longitudinal_shift_in_cm⁻¹": 863}, "notes_on_the_results": {"notes": ["Optical vibrations at Γ in cm⁻¹, each with the element that has the largest share of its kinetic energy: 37 (55% Bi), 43 (85% Bi), 47 (51% Bi), 47 (49% Bi), 71 (80% Bi), 74 (96% Bi), 78 (81% Bi), 80 (87% Bi), 99 (81% Bi), 99 (60% O), 100 (49% O), 104 (62% Nb), 121 (45% O), 122 (68% O), 126 (53% Bi), 134 (76% Sr), 137 (86% Sr), 143 (54% Nb), 144 (79% Bi), 145 (61% O), 151 (73% Sr), 151 (79% Bi), 161 (53% Sr), 164 (80% O), 168 (51% O), 176 (40% O), 180 (56% Sr), 184 (70% O), 196 (76% O), 199 (69% O), 214 (90% O), 216 (65% O), 217 (79% O), 225 (53% O), 227 (82% O), 240 (81% O), 241 (91% O), 250 (86% O), 254 (85% O), 259 (96% O), 266 (93% O), 268 (70% O), 278 (85% O), 299 (97% O), 303 (95% O), 307 (48% O), 309 (99% O), 320 (70% O), 321 (96% O), 324 (51% O), 326 (70% Nb), 338 (70% O), 352 (56% Nb), 354 (97% O), 355 (99% O), 378 (98% O), 410 (100% O), 413 (88% O), 413 (94% O), 421 (91% O), 430 (99% O), 433 (96% O), 434 (91% O), 438 (97% O), 439 (90% O), 469 (99% O), 496 (96% O), 518 (97% O), 547 (98% O), 557 (98% O), 562 (99% O), 574 (98% O), 589 (93% O), 616 (87% O), 623 (89% O), 626 (87% O), 627 (87% O), 720 (96% O), 767 (87% O), 862 (99% O), 863 (99% O). In a polar crystal these are the transverse frequencies.", "Each element's frequency in cm⁻¹, if one of its atoms moved in every primitive cell, all in step, with the other atoms held, as a root mean square over sites and directions: Sr 154, Bi 114, Nb 282 and O 421. The root mean square of all the frequencies at Γ, with the three acoustic ones as zero, is 359 cm⁻¹."]}, "run_times": {"this_calculation": ["VASP, optB86b-vdW forces in one displaced cell for Γ phonons, 44 runs (28 atoms, 48 k-points): 9.9 to 43 min each on 16 vCPUs, summing to 19 h."]}}